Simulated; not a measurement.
{"formula": "CuAs2O4", "space_group": "P4_2/mbc", "property": "the elastic constants, and the bulk, shear and Young's moduli", "method": {"name": "small strains, starting from the crystal as relaxed in r²SCAN+U (U = 3 eV on Cu)", "program": "our DFT code", "run_in": "r²SCAN+U", "as_run": ["Our DFT code strained the relaxed crystal, in r²SCAN+U."], "by_quantity": ["bulk modulus: r²SCAN+U, Hill's mean"], "in_general": "The cell is strained slightly along each independent direction, its atoms are relaxed, and the elastic constants are read from the stresses, in the ground state's own method and magnetic order. The moduli are Hill's means for a dense polycrystal at 0 K. They say how a perfect crystal gives at first, and nothing of when it yields or breaks. Our DFT code, VASP or ABINIT gives the forces and stresses, and our own scripts fit the constants to them. Outside our DFT code they also relax the atoms, and they correct VASP's stress for its cutoff."}, "notes": ["Our DFT code strained the relaxed crystal, in r²SCAN+U."], "caution": "Some of these results are doubtful; see the notes after them.", "structure": {"cell": {"a": 8.648, "c": 5.553}, "sites": [["Cu", "4d", 0, 0.5, 0.25], ["As", "8h", 0.1598, 0.2022, 0], ["O", "8g", 0.2031, 0.7031, 0.25], ["O", "8h", 0.1235, 0.4031, 0]], "relaxed_in": "r²SCAN+U (U = 3 eV on Cu)", "starting_structure": "a measured one from the Crystallography Open Database"}, "values": {"bulk_modulus_in_GPa": 38, "shear_modulus_in_GPa": 18, "Young's_modulus_in_GPa": 46}, "notes_on_the_results": {"notes": ["Elastic constants in GPa (atoms relaxed under strains of about 1%, x along a and y in the plane of a and b): C₁₁ = 38.0, C₁₂ = 30.4, C₁₃ = 19.7, C₃₃ = 168, C₄₄ = 18.2, C₆₆ = 26.9.", "A polycrystal, by Hill's mean: bulk modulus 37.8 GPa, shear modulus 17.9 GPa, Young's modulus 46.4 GPa, Poisson's ratio 0.30. The crystal is so anisotropic that the mean is only a rough guide, since Reuss's and Voigt's bounds put the shear modulus between 11.5 and 24.3 GPa."]}, "run_times": {"this_calculation": ["Our DFT code, r²SCAN+U relaxation in a fixed cell for the elastic constants, 5 runs (28 atoms, 54 k-points, spin-polarised): from 20 s (1 step) to 71 s (6 steps) on 16 vCPUs, summing to 4.1 min."]}}